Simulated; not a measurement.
{"series": "on amorphous SiO₂ with 4.1 OH per nm²: first MMe₄ binds at O–H and loses Me as CH₄; and in this step the grafted group loses Me as CH₄ to another O–H", "what_changes": "the central atom M", "about": "These values are gathered from the members' own records, and the series may have further members that aren't given here. A pair of members is compared in the methods that have both. The methods disagree on it if two put it in opposite orders, each by more than any stated margin, and it's otherwise too close to tell if one is within that margin. Signs are counted likewise. A percentage is null where the mean size is within the margin. Agreement between methods doesn't show that they're right.", "quantities": [{"quantity": "the barrier from the lowest earlier minimum on the surface to the saddle, in eV", "methods_and_checks": ["Plane-wave PAW DFT on slabs in VASP 6.6.1, with no zero-point terms. A learned potential proposed the structures, r²SCAN+rVV10 converged them, and any other method is a single point on those. This sort of step missed our check against measurements. Against 4 measured apparent activation energies, of silanes with silica's OH and of water with Al–CH₃, with zero-point terms added, r²SCAN+rVV10 was off by 0.27 eV on average (31% of their mean size), and too low in 2. On the same structures the error was 0.26 eV (30%) in HSE06-D3(BJ), 0.28 eV (33%) in rev-vdW-DF2, 0.48 eV (56%) in RPBE. Of 5 differences over 0.3 eV between those cases, r²SCAN+rVV10 had the right sign in 3, and was off by 0.45 eV (55%) on average. One reference was measured in supercritical CO₂, and one is our slope through two measured rates. No barrier of a metal precursor, or on a nitride, was checked. As a rough test of energies, one molecule's ligand exchanges in r²SCAN+rVV10 released this share of a whole cycle's measured heat, which includes the film's condensation: 72% for Al₂O₃. These checks, and any counts of repeated searches, are from calculations in our DFT code, another code. On our DFT code's structures for 81 cases, VASP's barriers and energies differed from that code's by a mean 0.016 eV in r²SCAN+rVV10 (1.4% of their mean size), by 0.009 eV or less in HSE06-D3(BJ) and RPBE (under 1%), and by 0.031 eV in rev-vdW-DF2 (3%). In the 38 quickest of 64 cases that were repeated whole, r²SCAN+rVV10's values differed by a median 0.013 eV (1%). But three of those searches ended with another path or site, and had values up to fourfold, or 1.5 eV, apart. RPBE has no dispersion term, so can put a state that dispersion binds, as it does a large adsorbed molecule, far too high. The methods' agreement is therefore also counted without it. A value “on a cluster” is a hybrid's on the slab, corrected to the named method on a cluster that is cut from it, and so isn't independent of that hybrid's."], "members": [{"member": "Ge", "note": "Its first exchange was kept to paired silanols, and so may be at another site than that exchange's own record has. It lies at whichever site of one amorphous patch its own search chose, so a difference from another member can be that of their sites.", "r²SCAN+rVV10": 2.12, "CCSD(T) on a cluster": 2.41, "HSE06-D3(BJ)": 2.27, "rev-vdW-DF2": 2.02, "RPBE": 2.09, "ωB97M-V on a cluster": 2.3}, {"member": "Sn", "note": "Its own record lists a doubt. Its step draws two distant sites together, and its energies may be far lower at a closer pair. Its first exchange was kept to paired silanols, and so may be at another site than that exchange's own record has. It lies at whichever site of one amorphous patch its own search chose, so a difference from another member can be that of their sites.", "r²SCAN+rVV10": 1.35, "CCSD(T) on a cluster": 1.62, "HSE06-D3(BJ)": 1.52, "rev-vdW-DF2": 1.39, "RPBE": 1.79, "ωB97M-V on a cluster": 1.58}], "agreement": {"margin": 0.03, "all methods but CCSD(T) on a cluster and RPBE and ωB97M-V on a cluster": {"on_each_member's_sign": {"agree": 2, "disagree": 0}, "on_each_pair's_order": {"agree": 1, "disagree": 0}}, "all methods": {"on_each_member's_sign": {"agree": 2, "disagree": 0}, "on_each_pair's_order": {"agree": 1, "disagree": 0}}, "HSE06-D3(BJ) against r²SCAN+rVV10": {"on_each_member's_sign": {"agree": 2, "disagree": 0}, "on_each_pair's_order": {"agree": 1, "disagree": 0}, "mean_difference": 0.16, "mean_absolute_difference_as_percent_of_the_mean_size": 9.2, "mean_absolute_difference_in_changes_between_members_as_percent_of_their_mean_size": 2.6}, "rev-vdW-DF2 against r²SCAN+rVV10": {"on_each_member's_sign": {"agree": 2, "disagree": 0}, "on_each_pair's_order": {"agree": 1, "disagree": 0}, "mean_difference": -0.03, "mean_absolute_difference_as_percent_of_the_mean_size": 4.0, "mean_absolute_difference_in_changes_between_members_as_percent_of_their_mean_size": 18.2}, "CCSD(T) on a cluster against r²SCAN+rVV10": {"on_each_member's_sign": {"agree": 2, "disagree": 0}, "on_each_pair's_order": {"agree": 1, "disagree": 0}, "mean_difference": 0.28, "mean_absolute_difference_as_percent_of_the_mean_size": 16.1, "mean_absolute_difference_in_changes_between_members_as_percent_of_their_mean_size": 2.6}, "RPBE against r²SCAN+rVV10": {"on_each_member's_sign": {"agree": 2, "disagree": 0}, "on_each_pair's_order": {"agree": 1, "disagree": 0}, "mean_difference": 0.205, "mean_absolute_difference_as_percent_of_the_mean_size": 13.5, "mean_absolute_difference_in_changes_between_members_as_percent_of_their_mean_size": 61.0}, "ωB97M-V on a cluster against r²SCAN+rVV10": {"on_each_member's_sign": {"agree": 2, "disagree": 0}, "on_each_pair's_order": {"agree": 1, "disagree": 0}, "mean_difference": 0.205, "mean_absolute_difference_as_percent_of_the_mean_size": 11.8, "mean_absolute_difference_in_changes_between_members_as_percent_of_their_mean_size": 6.5}}}, {"quantity": "the largest rise on the whole way from the reactants to the products, any desorption included, in eV", "methods_and_checks": ["Plane-wave PAW DFT on slabs in VASP 6.6.1, with no zero-point terms. A learned potential proposed the structures, r²SCAN+rVV10 converged them, and any other method is a single point on those. This sort of step missed our check against measurements. Against 4 measured apparent activation energies, of silanes with silica's OH and of water with Al–CH₃, with zero-point terms added, r²SCAN+rVV10 was off by 0.27 eV on average (31% of their mean size), and too low in 2. On the same structures the error was 0.26 eV (30%) in HSE06-D3(BJ), 0.28 eV (33%) in rev-vdW-DF2, 0.48 eV (56%) in RPBE. Of 5 differences over 0.3 eV between those cases, r²SCAN+rVV10 had the right sign in 3, and was off by 0.45 eV (55%) on average. One reference was measured in supercritical CO₂, and one is our slope through two measured rates. No barrier of a metal precursor, or on a nitride, was checked. As a rough test of energies, one molecule's ligand exchanges in r²SCAN+rVV10 released this share of a whole cycle's measured heat, which includes the film's condensation: 72% for Al₂O₃. These checks, and any counts of repeated searches, are from calculations in our DFT code, another code. On our DFT code's structures for 81 cases, VASP's barriers and energies differed from that code's by a mean 0.016 eV in r²SCAN+rVV10 (1.4% of their mean size), by 0.009 eV or less in HSE06-D3(BJ) and RPBE (under 1%), and by 0.031 eV in rev-vdW-DF2 (3%). In the 38 quickest of 64 cases that were repeated whole, r²SCAN+rVV10's values differed by a median 0.013 eV (1%). But three of those searches ended with another path or site, and had values up to fourfold, or 1.5 eV, apart. RPBE has no dispersion term, so can put a state that dispersion binds, as it does a large adsorbed molecule, far too high. The methods' agreement is therefore also counted without it. A value “on a cluster” is a hybrid's on the slab, corrected to the named method on a cluster that is cut from it, and so isn't independent of that hybrid's."], "members": [{"member": "Ge", "note": "Its first exchange was kept to paired silanols, and so may be at another site than that exchange's own record has. It lies at whichever site of one amorphous patch its own search chose, so a difference from another member can be that of their sites.", "r²SCAN+rVV10": 2.12, "CCSD(T) on a cluster": 2.41, "HSE06-D3(BJ)": 2.27, "rev-vdW-DF2": 2.02, "RPBE": 2.09, "ωB97M-V on a cluster": 2.3}, {"member": "Sn", "note": "Its own record lists a doubt. Its step draws two distant sites together, and its energies may be far lower at a closer pair. Its first exchange was kept to paired silanols, and so may be at another site than that exchange's own record has. It lies at whichever site of one amorphous patch its own search chose, so a difference from another member can be that of their sites.", "r²SCAN+rVV10": 1.35, "CCSD(T) on a cluster": 1.62, "HSE06-D3(BJ)": 1.52, "rev-vdW-DF2": 1.39, "RPBE": 1.79, "ωB97M-V on a cluster": 1.58}], "agreement": {"margin": 0.03, "all methods but CCSD(T) on a cluster and RPBE and ωB97M-V on a cluster": {"on_each_member's_sign": {"agree": 2, "disagree": 0}, "on_each_pair's_order": {"agree": 1, "disagree": 0}}, "all methods": {"on_each_member's_sign": {"agree": 2, "disagree": 0}, "on_each_pair's_order": {"agree": 1, "disagree": 0}}, "HSE06-D3(BJ) against r²SCAN+rVV10": {"on_each_member's_sign": {"agree": 2, "disagree": 0}, "on_each_pair's_order": {"agree": 1, "disagree": 0}, "mean_difference": 0.16, "mean_absolute_difference_as_percent_of_the_mean_size": 9.2, "mean_absolute_difference_in_changes_between_members_as_percent_of_their_mean_size": 2.6}, "rev-vdW-DF2 against r²SCAN+rVV10": {"on_each_member's_sign": {"agree": 2, "disagree": 0}, "on_each_pair's_order": {"agree": 1, "disagree": 0}, "mean_difference": -0.03, "mean_absolute_difference_as_percent_of_the_mean_size": 4.0, "mean_absolute_difference_in_changes_between_members_as_percent_of_their_mean_size": 18.2}, "CCSD(T) on a cluster against r²SCAN+rVV10": {"on_each_member's_sign": {"agree": 2, "disagree": 0}, "on_each_pair's_order": {"agree": 1, "disagree": 0}, "mean_difference": 0.28, "mean_absolute_difference_as_percent_of_the_mean_size": 16.1, "mean_absolute_difference_in_changes_between_members_as_percent_of_their_mean_size": 2.6}, "RPBE against r²SCAN+rVV10": {"on_each_member's_sign": {"agree": 2, "disagree": 0}, "on_each_pair's_order": {"agree": 1, "disagree": 0}, "mean_difference": 0.205, "mean_absolute_difference_as_percent_of_the_mean_size": 13.5, "mean_absolute_difference_in_changes_between_members_as_percent_of_their_mean_size": 61.0}, "ωB97M-V on a cluster against r²SCAN+rVV10": {"on_each_member's_sign": {"agree": 2, "disagree": 0}, "on_each_pair's_order": {"agree": 1, "disagree": 0}, "mean_difference": 0.205, "mean_absolute_difference_as_percent_of_the_mean_size": 11.8, "mean_absolute_difference_in_changes_between_members_as_percent_of_their_mean_size": 6.5}}}, {"quantity": "the reaction energy, in eV", "methods_and_checks": ["Plane-wave PAW DFT on slabs in VASP 6.6.1, with no zero-point terms. A learned potential proposed the structures, r²SCAN+rVV10 converged them, and any other method is a single point on those. This sort of step missed our check against measurements. Against 4 measured apparent activation energies, of silanes with silica's OH and of water with Al–CH₃, with zero-point terms added, r²SCAN+rVV10 was off by 0.27 eV on average (31% of their mean size), and too low in 2. On the same structures the error was 0.26 eV (30%) in HSE06-D3(BJ), 0.28 eV (33%) in rev-vdW-DF2, 0.48 eV (56%) in RPBE. Of 5 differences over 0.3 eV between those cases, r²SCAN+rVV10 had the right sign in 3, and was off by 0.45 eV (55%) on average. One reference was measured in supercritical CO₂, and one is our slope through two measured rates. No barrier of a metal precursor, or on a nitride, was checked. As a rough test of energies, one molecule's ligand exchanges in r²SCAN+rVV10 released this share of a whole cycle's measured heat, which includes the film's condensation: 72% for Al₂O₃. These checks, and any counts of repeated searches, are from calculations in our DFT code, another code. On our DFT code's structures for 81 cases, VASP's barriers and energies differed from that code's by a mean 0.016 eV in r²SCAN+rVV10 (1.4% of their mean size), by 0.009 eV or less in HSE06-D3(BJ) and RPBE (under 1%), and by 0.031 eV in rev-vdW-DF2 (3%). In the 38 quickest of 64 cases that were repeated whole, r²SCAN+rVV10's values differed by a median 0.013 eV (1%). But three of those searches ended with another path or site, and had values up to fourfold, or 1.5 eV, apart. RPBE has no dispersion term, so can put a state that dispersion binds, as it does a large adsorbed molecule, far too high. The methods' agreement is therefore also counted without it. A value “on a cluster” is a hybrid's on the slab, corrected to the named method on a cluster that is cut from it, and so isn't independent of that hybrid's."], "members": [{"member": "Ge", "note": "Its first exchange was kept to paired silanols, and so may be at another site than that exchange's own record has. It lies at whichever site of one amorphous patch its own search chose, so a difference from another member can be that of their sites.", "r²SCAN+rVV10": -0.22, "CCSD(T) on a cluster": -0.21, "HSE06-D3(BJ)": -0.12, "rev-vdW-DF2": -0.19, "RPBE": -0.41, "ωB97M-V on a cluster": -0.18}, {"member": "Sn", "note": "Its own record lists a doubt. Its step draws two distant sites together, and its energies may be far lower at a closer pair. Its first exchange was kept to paired silanols, and so may be at another site than that exchange's own record has. It lies at whichever site of one amorphous patch its own search chose, so a difference from another member can be that of their sites.", "r²SCAN+rVV10": -0.4, "HSE06-D3(BJ)": -0.29, "rev-vdW-DF2": -0.33, "RPBE": -0.52}], "agreement": {"margin": 0.03, "all methods but CCSD(T) on a cluster and RPBE and ωB97M-V on a cluster": {"on_each_member's_sign": {"agree": 2, "disagree": 0}, "on_each_pair's_order": {"agree": 1, "disagree": 0}}, "all methods": {"on_each_member's_sign": {"agree": 2, "disagree": 0}, "on_each_pair's_order": {"agree": 1, "disagree": 0}}, "HSE06-D3(BJ) against r²SCAN+rVV10": {"on_each_member's_sign": {"agree": 2, "disagree": 0}, "on_each_pair's_order": {"agree": 1, "disagree": 0}, "mean_difference": 0.105, "mean_absolute_difference_as_percent_of_the_mean_size": 33.9, "mean_absolute_difference_in_changes_between_members_as_percent_of_their_mean_size": 5.6}, "rev-vdW-DF2 against r²SCAN+rVV10": {"on_each_member's_sign": {"agree": 2, "disagree": 0}, "on_each_pair's_order": {"agree": 1, "disagree": 0}, "mean_difference": 0.05, "mean_absolute_difference_as_percent_of_the_mean_size": 16.1, "mean_absolute_difference_in_changes_between_members_as_percent_of_their_mean_size": 22.2}, "RPBE against r²SCAN+rVV10": {"on_each_member's_sign": {"agree": 2, "disagree": 0}, "on_each_pair's_order": {"agree": 1, "disagree": 0}, "mean_difference": -0.155, "mean_absolute_difference_as_percent_of_the_mean_size": 50.0, "mean_absolute_difference_in_changes_between_members_as_percent_of_their_mean_size": 38.9}}}]}